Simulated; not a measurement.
{"formula": "La8Ir3PtTe4", "space_group": "R-3m", "property": "Bader charges", "method": {"name": "r²SCAN+rVV10, with Bader's analysis of the density", "program": "our DFT code", "known_error": "In our tests on over 100 crystals, our DFT code's and VASP's mean charges of an element differed by 0.01 e in the median, and by about 0.3 e at most, in perchlorates, where our DFT code's match a calculation with all the electrons."}, "notes": ["A Bader charge is not an oxidation state: in a salt it's usually smaller, and in an alloy it also counts how the atoms share the space.", "Our own script averages the atoms' charges, and gives any maximum of the density on a bond between two like atoms of a non-metal or metalloid to those atoms.", "Electrons between the atoms, as in an electride, count as an atom's unless the density has a maximum there.", "The values leave out spin–orbit coupling."], "values": {"mean_charges_e": {"La": 1.53, "Ir": -1.85, "Pt": -1.66, "Te": -1.26}, "mean_basin_volumes_Å3": {"La": 22.8, "Ir": 33.3, "Pt": 33.6, "Te": 41.4}}, "structure": {"cell": {"a": 8.561, "c": 22.777}, "sites": [["La", "6c", 0, 0, 0.2365], ["La", "18h", 0.1632, 0.8368, 0.0965], ["Ir", "9d", 0.5, 0, 0.5], ["Pt", "3b", 0, 0, 0.5], ["Te", "3a", 0, 0, 0], ["Te", "9e", 0.5, 0, 0]], "relaxed_in": "r²SCAN+rVV10", "starting_structure": "a calculated one from the Alexandria database"}, "ground_state": {"method": "r²SCAN+rVV10", "program": "our DFT code", "energy_above_hull_meV_per_atom": 25, "magnetic_order": "none"}, "run_times": {"this_property": ["Our DFT code, r²SCAN+rVV10 single point with Bader charges (16 atoms, 448 k-points): 49 s on 16 vCPUs (Intel Xeon)."]}}